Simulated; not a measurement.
{"formula": "AlP", "space_group": "F-43m", "property": "the formation energy and the cohesive energy", "method": {"name": "the RPA on formation and cohesion, starting from the crystal as relaxed in r²SCAN", "program": "VASP 6.6.1", "as_run": ["VASP calculated the energy by the RPA, with exact exchange, on r²SCAN's orbitals, for the structure that r²SCAN relaxed, and moved no atom."], "by_quantity": ["formation energy, cohesive energy: RPA"], "in_general": "Exact exchange plus correlation in the random-phase approximation (RPA), on r²SCAN's orbitals, for the relaxed crystal, its elements and most free atoms, without vibrations. It takes metals and magnets. In our tests it missed 41 measured formation enthalpies by 0.05 eV per atom on average, and r²SCAN by 0.07. Twelve light insulators' cohesive energies were 0.1 to 0.4 eV per atom below the measurements in Goldzak et al. (2022). VASP gives the exchange and correlation energies. In a second check, our DFT code repeats them for the crystal and most elements, but no free atom. Our own scripts combine and extrapolate runs with several cutoffs, k-meshes, boxes and frozen cores.", "caveats": ["The error is judged from the changes with the k-mesh and from tests against a second program. The cohesive energy's error also has an allowance for the free atoms, which is largest, and partly a guess, for an open d shell. Both errors leave out the RPA's own error.", "The RPA's orbitals, r²SCAN's and not PBEsol's, were chosen here partly because they matched measured energies and volumes slightly better, in tests that may have included this crystal."]}, "notes": ["VASP calculated the energy by the RPA, with exact exchange, on r²SCAN's orbitals, for the structure that r²SCAN relaxed, and moved no atom.", "The error is judged from the changes with the k-mesh and from tests against a second program. The cohesive energy's error also has an allowance for the free atoms, which is largest, and partly a guess, for an open d shell. Both errors leave out the RPA's own error. Between two forms of one formula the elements cancel, which usually leaves an error of 0.01 to 0.025 eV per atom. The calculations went as far as 125 k-points for AlP."], "structure": {"cell": {"a": 5.479}, "sites": [["Al", "4a", 0, 0, 0], ["P", "4c", 0.25, 0.25, 0.25]], "relaxed_in": "r²SCAN", "starting_structure": "a measured one from the Crystallography Open Database"}, "values": {"formation_energy_by_the_RPA_in_eV_per_atom": -0.82, "cohesive_energy_by_the_RPA_in_eV_per_atom": 4.1}, "notes_on_the_results": {"notes": ["Formation energy by the RPA: −0.82 ± 0.03 eV per atom, from fcc Al (space group Fm-3m) and black P (space group Cmce), whose energies were found beforehand. Solid Al and P are as r²SCAN+rVV10 relaxed them.", "r²SCAN itself gives a formation energy of −0.746 eV per atom.", "Cohesive energy by the RPA: 4.10 ± 0.05 eV per atom, from free atoms, without zero-point motion. For comparison, it gives 3.22 for fcc Al and 3.34 for black P, in eV per atom.", "r²SCAN itself gives a cohesive energy of 4.23 eV per atom."], "on_the_method": {"uncertainty_of_the_calculation": {"formation energy": "0.03 eV per atom", "cohesive energy": "0.05 eV per atom"}}}, "run_times": {"this_calculation": ["Choice of k-meshes: 2 s on 4 vCPUs (AMD EPYC).", "VASP, r²SCAN ground state, 4 runs (2 atoms): from 6 s (4×4×4 k-mesh) to 10 s (864 k-points) on 16 vCPUs (AMD EPYC), summing to 29 s.", "VASP, RPA@r²SCAN total energy with its ground state (2 atoms, 4×4×4 k-mesh, 400 eV cutoff, all bands, 267 eV response cutoff): 39 s on 16 vCPUs (AMD EPYC).", "VASP, EXX@r²SCAN energy with its ground state, 2 runs (2 atoms, 3×3×3 k-mesh): 8 to 25 s each on 16 vCPUs.", "VASP, RPA@r²SCAN total energy at reduced cutoffs with its ground state, 2 runs (2 atoms, 320 eV cutoff, bands to 220 eV, 150 eV response cutoff): 19 s (4×4×4 k-mesh) and 33 s (5×5×5 k-mesh) on 16 vCPUs (AMD EPYC).", "Together these used 41 vCPU-minutes."]}}